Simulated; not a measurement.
{"material": "amorphous Nb₀.₆Zr₀.₄O₂.₃ on 4H-SiC", "family": "amorphous insulators on GaN and silicon carbide", "design": {"channel": "4H-SiC", "host": "Nb", "guest": "Zr", "share": 0.4, "nitrogen": 0}, "what": "one periodic stack of amorphous Nb₀.₆Zr₀.₄O₂.₃ and 4H-SiC(0001), with two interfaces", "formula": "Nb18Zr12C120H24O81Si120", "method": "Quenched from the melt with the learned potential PET-MAD, and partly relaxed in r²SCAN with the channel's inner planes held. The barriers use this stack's line-up, HSE06 edges for the channel, and dielectric-dependent PBE0 edges for the vibrating glass. The channel is two mirrored halves, whose backs are capped with hydrogen and face each other across a gap.", "check_against_measurements": {"summary": "Barriers for holes were compared with 18 photoemission values from three groups, mostly of simple oxides on GaN. A change of insulator within one group's values was 0.63 eV off, against 1.03 eV for predicting no change, but among the metal oxides alone it was hardly better than predicting no change. Barriers for electrons failed the same check (1.6 eV off, no better than no change), and oxynitrides, the interface's own dipole and the other properties are unchecked.", "properties": {"barrier for holes": {"bar": "missed, with an error in a change of 0.63 eV, where 0.5 was allowed and predicting no change gives 1.03", "least_change_taken_as_resolved": "0.65 eV"}}, "failed": {"barrier for electrons": "an error in a change of 1.63 eV, against a bar of 0.50 and 1.60 for predicting no change"}}, "known_limit": "Against 12 measured cases on GaN and SiC, ten of this method's conduction edges were within about 0.8 eV, as often high as low. MgO's was about 3 eV too low, and that of an oxide of Al and Ti 1.5 eV too high. So a change in the barrier for electrons between insulators was no better than predicting none.", "caveats": ["By our own rule, a cell is partly crystallised if its cations' strongest Bragg peak is over half a perfect crystal's. Glassy ones have 0.15 to 0.4 of it, and some lie between.", "The hybrid's gaps of these glasses can miss those of real films by about 2 eV either way. Silica's is 9.9 eV against a measured 8.9 (Afanas'ev and Stesmans, 2000), and MgO's barriers on GaN are 2.3 eV for holes and 0.1 for electrons, against a measured 1.2 and 2.8 (Supardan and colleagues, 2019)."], "quench_ps": 14.1, "partly_crystallised": false, "strongest_bragg_peak_of_the_cations": 0.32, "barriers_ev": {"electrons": -0.579, "holes": 2.618}, "r2scan_gap_at_one_k_point_ev": 1.541, "largest_force_left_ev_angstrom": 0.251, "structure_from_learned_potential": {"lattice_angstrom": [[9.228, 5.328, 0.0], [-9.228, 5.328, 0.0], [0.0, 0.0, 46.45]], "sites_fractional": [["Si", 0.9989, 0.5021, 0.5894], ["Si", 0.1651, 0.8335, 0.5884], ["Si", 0.9971, 0.0007, 0.5889], ["Si", 0.1626, 0.3306, 0.5928], ["Si", 0.3275, 0.662, 0.5905], ["Si", 0.3262, 0.1654, 0.5924], ["Si", 0.4987, 0.4997, 0.5905], ["Si", 0.6651, 0.8336, 0.5904], ["Si", 0.4978, 0.9985, 0.5907], ["Si", 0.6692, 0.3344, 0.59], ["Si", 0.8365, 0.6716, 0.5898], ["Si", 0.8291, 0.1609, 0.5915], ["C", 0.1657, 0.6665, 0.5756], ["C", 0.3333, 0.0023, 0.5774], ["C", 0.165, 0.1685, 0.5765], ["C", 0.33, 0.4967, 0.5773], ["C", 0.4959, 0.8304, 0.5772], ["C", 0.4983, 0.3312, 0.5781], ["C", 0.6661, 0.6669, 0.5773], ["C", 0.8297, 0.9979, 0.5758], ["C", 0.6649, 0.1654, 0.5769], ["C", 0.8328, 0.5023, 0.5763], ["C", 0.0, 0.8355, 0.5752], ["C", 0.997, 0.3316, 0.578], ["Si", 0.1667, 0.6665, 0.5355], ["Si", 0.3336, 0.0011, 0.5363], ["Si", 0.1667, 0.1677, 0.5362], ["Si", 0.3322, 0.4989, 0.5364], ["Si", 0.4991, 0.8327, 0.5362], ["Si", 0.4992, 0.3325, 0.5366], ["Si", 0.6666, 0.667, 0.5362], ["Si", 0.8326, 0.9998, 0.5358], ["Si", 0.6664, 0.1663, 0.5362], ["Si", 0.8333, 0.5004, 0.5358], ["Si", 0.9999, 0.8337, 0.5353], ["Si", 0.9996, 0.3325, 0.5367], ["C", 0.1667, 0.5, 0.5223], ["C", 0.3333, 0.8333, 0.5223], ["C", 0.1667, 1.0, 0.5223], ["C", 0.3333, 0.3333, 0.5223], ["C", 0.5, 0.6667, 0.5223], ["C", 0.5, 0.1667, 0.5223], ["C", 0.6667, 0.5, 0.5223], ["C", 0.8333, 0.8333, 0.5223], ["C", 0.6667, 1.0, 0.5223], ["C", 0.8333, 0.3333, 0.5223], ["C", 0.0, 0.6667, 0.5223], ["C", 0.0, 0.1667, 0.5223], ["Si", 0.1667, 0.5, 0.4816], ["Si", 0.3333, 0.8333, 0.4816], ["Si", 0.1667, 1.0, 0.4816], ["Si", 0.3333, 0.3333, 0.4816], ["Si", 0.5, 0.6667, 0.4816], ["Si", 0.5, 0.1667, 0.4816], ["Si", 0.6667, 0.5, 0.4816], ["Si", 0.8333, 0.8333, 0.4816], ["Si", 0.6667, 1.0, 0.4816], ["Si", 0.8333, 0.3333, 0.4816], ["Si", 0.0, 0.6667, 0.4816], ["Si", 0.0, 0.1667, 0.4816], ["C", 0.1667, 0.6667, 0.468], ["C", 0.3333, 0.0, 0.468], ["C", 0.1667, 0.1667, 0.468], ["C", 0.3333, 0.5, 0.468], ["C", 0.5, 0.8333, 0.468], ["C", 0.5, 0.3333, 0.468], ["C", 0.6667, 0.6667, 0.468], ["C", 0.8333, 0.0, 0.468], ["C", 0.6667, 0.1667, 0.468], ["C", 0.8333, 0.5, 0.468], ["C", 0.0, 0.8333, 0.468], ["C", 0.0, 0.3333, 0.468], ["Si", 0.1667, 0.6667, 0.4273], ["Si", 0.3333, 0.0, 0.4273], ["Si", 0.1667, 0.1667, 0.4273], ["Si", 0.3333, 0.5, 0.4273], ["Si", 0.5, 0.8333, 0.4273], ["Si", 0.5, 0.3333, 0.4273], ["Si", 0.6667, 0.6667, 0.4273], ["Si", 0.8333, 0.0, 0.4273], ["Si", 0.6667, 0.1667, 0.4273], ["Si", 0.8333, 0.5, 0.4273], ["Si", 0.0, 0.8333, 0.4273], ["Si", 0.0, 0.3333, 0.4273], ["C", 1.0, 0.5, 0.4139], ["C", 0.1667, 0.8333, 0.4139], ["C", 0.0, 0.0, 0.4139], ["C", 0.1667, 0.3333, 0.4139], ["C", 0.3333, 0.6667, 0.4139], ["C", 0.3333, 0.1667, 0.4139], ["C", 0.5, 0.5, 0.4139], ["C", 0.6667, 0.8333, 0.4139], ["C", 0.5, 1.0, 0.4139], ["C", 0.6667, 0.3333, 0.4139], ["C", 0.8333, 0.6667, 0.4139], ["C", 0.8333, 0.1667, 0.4139], ["Si", 1.0, 0.5, 0.3731], ["Si", 0.1667, 0.8333, 0.3731], ["Si", 0.0, 0.0, 0.3731], ["Si", 0.1667, 0.3333, 0.3731], ["Si", 0.3333, 0.6667, 0.3731], ["Si", 0.3333, 0.1667, 0.3731], ["Si", 0.5, 0.5, 0.3731], ["Si", 0.6667, 0.8333, 0.3731], ["Si", 0.5, 1.0, 0.3731], ["Si", 0.6667, 0.3333, 0.3731], ["Si", 0.8333, 0.6667, 0.3731], ["Si", 0.8333, 0.1667, 0.3731], ["C", 0.1667, 0.6667, 0.3596], ["C", 0.3333, 0.0, 0.3596], ["C", 0.1667, 0.1667, 0.3596], ["C", 0.3333, 0.5, 0.3596], ["C", 0.5, 0.8333, 0.3596], ["C", 0.5, 0.3333, 0.3596], ["C", 0.6667, 0.6667, 0.3596], ["C", 0.8333, 0.0, 0.3596], ["C", 0.6667, 0.1667, 0.3596], ["C", 0.8333, 0.5, 0.3596], ["C", 0.0, 0.8333, 0.3596], ["C", 0.0, 0.3333, 0.3596], ["H", 0.1667, 0.6667, 0.3365], ["H", 0.3333, 0.0, 0.3365], ["H", 0.1667, 0.1667, 0.3365], ["H", 0.3333, 0.5, 0.3365], ["H", 0.5, 0.8333, 0.3365], ["H", 0.5, 0.3333, 0.3365], ["H", 0.6667, 0.6667, 0.3365], ["H", 0.8333, 0.0, 0.3365], ["H", 0.6667, 0.1667, 0.3365], ["H", 0.8333, 0.5, 0.3365], ["H", 0.0, 0.8333, 0.3365], ["H", 0.0, 0.3333, 0.3365], ["Si", 0.0026, 0.5063, 0.0011], ["Si", 0.1723, 0.8425, 0.9984], ["Si", 0.0055, 0.0043, 0.9976], ["Si", 0.1676, 0.3402, 0.9996], ["Si", 0.3412, 0.6745, 0.9998], ["Si", 0.3353, 0.173, 0.0017], ["Si", 0.4992, 0.5002, 0.9996], ["Si", 0.6698, 0.835, 0.0005], ["Si", 0.505, 0.0035, 0.0012], ["Si", 0.6659, 0.3371, 0.9999], ["Si", 0.8369, 0.6726, 0.9994], ["Si", 0.8386, 0.1739, 0.9998], ["C", 0.1721, 0.6739, 0.0122], ["C", 0.3378, 0.0049, 0.0137], ["C", 0.1661, 0.1718, 0.0134], ["C", 0.3351, 0.5048, 0.0133], ["C", 0.5049, 0.8369, 0.0145], ["C", 0.5019, 0.3378, 0.0144], ["C", 0.6675, 0.6677, 0.0132], ["C", 0.8373, 0.004, 0.012], ["C", 0.6708, 0.1718, 0.0133], ["C", 0.8345, 0.5043, 0.0132], ["C", 0.0041, 0.8384, 0.0129], ["C", 0.0023, 0.3388, 0.0141], ["Si", 0.1678, 0.6683, 0.0537], ["Si", 0.3337, 0.0005, 0.0542], ["Si", 0.1659, 0.1673, 0.0539], ["Si", 0.3336, 0.5007, 0.054], ["Si", 0.5007, 0.8334, 0.0546], ["Si", 0.5004, 0.3344, 0.0545], ["Si", 0.6666, 0.6666, 0.054], ["Si", 0.8345, 0.0008, 0.0535], ["Si", 0.6675, 0.1677, 0.0541], ["Si", 0.8333, 0.5008, 0.054], ["Si", 0.001, 0.8345, 0.0536], ["Si", 0.0004, 0.3339, 0.0544], ["C", 0.1667, 0.5, 0.0676], ["C", 0.3333, 0.8333, 0.0676], ["C", 0.1667, 1.0, 0.0676], ["C", 0.3333, 0.3333, 0.0676], ["C", 0.5, 0.6667, 0.0676], ["C", 0.5, 0.1667, 0.0676], ["C", 0.6667, 0.5, 0.0676], ["C", 0.8333, 0.8333, 0.0676], ["C", 0.6667, 1.0, 0.0676], ["C", 0.8333, 0.3333, 0.0676], ["C", 0.0, 0.6667, 0.0676], ["C", 0.0, 0.1667, 0.0676], ["Si", 0.1667, 0.5, 0.1084], ["Si", 0.3333, 0.8333, 0.1084], ["Si", 0.1667, 1.0, 0.1084], ["Si", 0.3333, 0.3333, 0.1084], ["Si", 0.5, 0.6667, 0.1084], ["Si", 0.5, 0.1667, 0.1084], ["Si", 0.6667, 0.5, 0.1084], ["Si", 0.8333, 0.8333, 0.1084], ["Si", 0.6667, 1.0, 0.1084], ["Si", 0.8333, 0.3333, 0.1084], ["Si", 0.0, 0.6667, 0.1084], ["Si", 0.0, 0.1667, 0.1084], ["C", 0.1667, 0.6667, 0.122], ["C", 0.3333, 0.0, 0.122], ["C", 0.1667, 0.1667, 0.122], ["C", 0.3333, 0.5, 0.122], ["C", 0.5, 0.8333, 0.122], ["C", 0.5, 0.3333, 0.122], ["C", 0.6667, 0.6667, 0.122], ["C", 0.8333, 0.0, 0.122], ["C", 0.6667, 0.1667, 0.122], ["C", 0.8333, 0.5, 0.122], ["C", 0.0, 0.8333, 0.122], ["C", 0.0, 0.3333, 0.122], ["Si", 0.1667, 0.6667, 0.1626], ["Si", 0.3333, 0.0, 0.1626], ["Si", 0.1667, 0.1667, 0.1626], ["Si", 0.3333, 0.5, 0.1626], ["Si", 0.5, 0.8333, 0.1626], ["Si", 0.5, 0.3333, 0.1626], ["Si", 0.6667, 0.6667, 0.1626], ["Si", 0.8333, 0.0, 0.1626], ["Si", 0.6667, 0.1667, 0.1626], ["Si", 0.8333, 0.5, 0.1626], ["Si", 0.0, 0.8333, 0.1626], ["Si", 0.0, 0.3333, 0.1626], ["C", 1.0, 0.5, 0.1761], ["C", 0.1667, 0.8333, 0.1761], ["C", 0.0, 0.0, 0.1761], ["C", 0.1667, 0.3333, 0.1761], ["C", 0.3333, 0.6667, 0.1761], ["C", 0.3333, 0.1667, 0.1761], ["C", 0.5, 0.5, 0.1761], ["C", 0.6667, 0.8333, 0.1761], ["C", 0.5, 1.0, 0.1761], ["C", 0.6667, 0.3333, 0.1761], ["C", 0.8333, 0.6667, 0.1761], ["C", 0.8333, 0.1667, 0.1761], ["Si", 1.0, 0.5, 0.2168], ["Si", 0.1667, 0.8333, 0.2168], ["Si", 0.0, 0.0, 0.2168], ["Si", 0.1667, 0.3333, 0.2168], ["Si", 0.3333, 0.6667, 0.2168], ["Si", 0.3333, 0.1667, 0.2168], ["Si", 0.5, 0.5, 0.2168], ["Si", 0.6667, 0.8333, 0.2168], ["Si", 0.5, 1.0, 0.2168], ["Si", 0.6667, 0.3333, 0.2168], ["Si", 0.8333, 0.6667, 0.2168], ["Si", 0.8333, 0.1667, 0.2168], ["C", 0.1667, 0.6667, 0.2304], ["C", 0.3333, 0.0, 0.2304], ["C", 0.1667, 0.1667, 0.2304], ["C", 0.3333, 0.5, 0.2304], ["C", 0.5, 0.8333, 0.2304], ["C", 0.5, 0.3333, 0.2304], ["C", 0.6667, 0.6667, 0.2304], ["C", 0.8333, 0.0, 0.2304], ["C", 0.6667, 0.1667, 0.2304], ["C", 0.8333, 0.5, 0.2304], ["C", 0.0, 0.8333, 0.2304], ["C", 0.0, 0.3333, 0.2304], ["H", 0.1667, 0.6667, 0.2534], ["H", 0.3333, 0.0, 0.2534], ["H", 0.1667, 0.1667, 0.2534], ["H", 0.3333, 0.5, 0.2534], ["H", 0.5, 0.8333, 0.2534], ["H", 0.5, 0.3333, 0.2534], ["H", 0.6667, 0.6667, 0.2534], ["H", 0.8333, 0.0, 0.2534], ["H", 0.6667, 0.1667, 0.2534], ["H", 0.8333, 0.5, 0.2534], ["H", 0.0, 0.8333, 0.2534], ["H", 0.0, 0.3333, 0.2534], ["O", 0.0156, 0.8502, 0.7746], ["Nb", 0.4077, 0.265, 0.8273], ["O", 0.9612, 0.3834, 0.6717], ["O", 0.2125, 0.924, 0.8967], ["O", 0.9899, 0.9316, 0.8399], ["O", 0.4202, 0.5134, 0.795], ["O", 0.1458, 0.4618, 0.9162], ["O", 0.5462, 0.8434, 0.6806], ["O", 0.0191, 0.0037, 0.9623], ["O", 0.5013, 0.1356, 0.8339], ["O", 0.4035, 0.8738, 0.8616], ["Nb", 0.5462, 0.8446, 0.8752], ["O", 0.7108, 0.8917, 0.8485], ["Zr", 0.4813, 0.5613, 0.755], ["O", 0.4993, 0.9671, 0.911], ["O", 0.9726, 0.0642, 0.7907], ["Nb", 0.0835, 0.969, 0.8771], ["O", 0.6476, 0.566, 0.9166], ["O", 0.2766, 0.5014, 0.6819], ["O", 0.8646, 0.798, 0.7199], ["O", 0.4818, 0.488, 0.9644], ["O", 0.3378, 0.387, 0.9037], ["Zr", 0.1538, 0.329, 0.8816], ["O", 0.5987, 0.7705, 0.74], ["O", 0.5061, 0.9913, 0.6262], ["O", 0.986, 0.3908, 0.7842], ["O", 0.0289, 0.3753, 0.7307], ["Nb", 0.688, 0.8129, 0.7041], ["O", 0.2971, 0.2762, 0.6813], ["O", 0.6643, 0.081, 0.8697], ["Nb", 0.15, 0.5291, 0.654], ["O", 0.5176, 0.9896, 0.9664], ["O", 0.7936, 0.1306, 0.8053], ["O", 0.8191, 0.381, 0.9199], ["O", 0.6123, 0.2854, 0.886], ["O", 0.1557, 0.3259, 0.6288], ["O", 0.8057, 0.9988, 0.6841], ["O", 0.1466, 0.6828, 0.6709], ["O", 0.0004, 0.5032, 0.9658], ["O", 0.3027, 0.1629, 0.6274], ["Nb", 0.5269, 0.8597, 0.9387], ["O", 0.859, 0.6912, 0.6246], ["O", 0.4303, 0.696, 0.9104], ["O", 0.4609, 0.6727, 0.8495], ["O", 0.1571, 0.8295, 0.6232], ["Nb", 0.3122, 0.5461, 0.8264], ["O", 0.2861, 0.5458, 0.7411], ["O", 0.6593, 0.8435, 0.6256], ["O", 0.8451, 0.364, 0.8477], ["O", 0.0634, 0.9148, 0.6717], ["Nb", 0.1331, 0.5624, 0.7588], ["Zr", 0.8662, 0.2096, 0.6999], ["O", 0.179, 0.7387, 0.7421], ["Zr", 0.4639, 0.4574, 0.6661], ["Nb", 0.2112, 0.357, 0.7134], ["O", 0.2868, 0.1184, 0.8577], ["Nb", 0.7444, 0.4222, 0.7456], ["O", 0.6479, 0.5222, 0.7495], ["O", 0.1632, 0.4819, 0.8536], ["O", 0.8011, 0.1138, 0.741], ["O", 0.8577, 0.1977, 0.9643], ["Zr", 0.1495, 0.0725, 0.7693], ["O", 0.1123, 0.1169, 0.9018], ["O", 0.0071, 0.5181, 0.6245], ["Nb", 0.9697, 0.3582, 0.9389], ["O", 0.6955, 0.3462, 0.6251], ["O", 0.3276, 0.1799, 0.7924], ["O", 0.8655, 0.5762, 0.6736], ["O", 0.6916, 0.1639, 0.6725], ["O", 0.9322, 0.2386, 0.9019], ["O", 0.7586, 0.3418, 0.7118], ["O", 0.301, 0.639, 0.6256], ["O", 0.5816, 0.3656, 0.6751], ["O", 0.6514, 0.3352, 0.9652], ["Nb", 0.9353, 0.209, 0.7691], ["O", 0.1664, 0.992, 0.7319], ["O", 0.4994, 0.5019, 0.6255], ["O", 0.3675, 0.6899, 0.9641], ["O", 0.4043, 0.1649, 0.9179], ["O", 0.3038, 0.3605, 0.8418], ["Zr", 0.7788, 0.7605, 0.9307], ["O", 0.3817, 0.3801, 0.7303], ["Nb", 0.7513, 0.3767, 0.6641], ["Zr", 0.2033, 0.0304, 0.9387], ["O", 0.9329, 0.5711, 0.7524], ["O", 0.6869, 0.8834, 0.9119], ["O", 0.5999, 0.3936, 0.8209], ["O", 0.6681, 0.83, 0.9645], ["O", 0.8099, 0.1354, 0.6259], ["Zr", 0.1335, 0.127, 0.6543], ["O", 0.9315, 0.8298, 0.9004], ["O", 0.2358, 0.6178, 0.7952], ["O", 0.1181, 0.2279, 0.7523], ["O", 0.8354, 0.6842, 0.9647], ["O", 0.99, 0.1774, 0.8525], ["Zr", 0.4304, 0.0683, 0.8794], ["O", 0.0532, 0.2021, 0.6922], ["O", 0.1858, 0.8673, 0.9635], ["O", 0.6108, 0.6333, 0.6881], ["O", 0.9965, 0.008, 0.6235], ["Nb", 0.0233, 0.7974, 0.7377], ["Zr", 0.3418, 0.5057, 0.9357], ["Nb", 0.8793, 0.0267, 0.8299], ["O", 0.3281, 0.1775, 0.9672], ["Nb", 0.787, 0.2676, 0.8822], ["O", 0.1634, 0.3606, 0.9642], ["Zr", 0.5871, 0.3601, 0.9267], ["Nb", 0.0145, 0.7459, 0.6527], ["O", 0.6827, 0.2823, 0.774], ["Zr", 0.6949, 0.2566, 0.8165], ["Nb", 0.6448, 0.9809, 0.6508]]}, "structure_after_r2scan": {"lattice_angstrom": [[9.228, 5.328, 0.0], [-9.228, 5.328, 0.0], [0.0, 0.0, 46.45]], "sites_fractional": [["Si", 0.9979, 0.4994, 0.5894], ["Si", 0.1655, 0.8308, 0.5885], ["Si", 0.9985, 0.9992, 0.5894], ["Si", 0.1624, 0.3312, 0.5912], ["Si", 0.3269, 0.6589, 0.5903], ["Si", 0.3287, 0.1667, 0.5928], ["Si", 0.499, 0.4975, 0.5899], ["Si", 0.6655, 0.8295, 0.5896], ["Si", 0.4973, 0.9944, 0.5907], ["Si", 0.669, 0.3315, 0.5891], ["Si", 0.8367, 0.6676, 0.5898], ["Si", 0.8264, 0.1561, 0.5916], ["C", 0.1654, 0.6642, 0.5757], ["C", 0.3333, 0.001, 0.5781], ["C", 0.1657, 0.167, 0.5771], ["C", 0.3312, 0.4959, 0.5767], ["C", 0.4959, 0.8276, 0.5771], ["C", 0.4987, 0.3295, 0.5777], ["C", 0.6669, 0.6641, 0.5771], ["C", 0.8312, 0.9958, 0.5761], ["C", 0.6635, 0.1617, 0.5769], ["C", 0.8326, 0.4995, 0.5759], ["C", 0.0004, 0.8339, 0.5757], ["C", 0.9944, 0.3286, 0.5779], ["Si", 0.1666, 0.6661, 0.5355], ["Si", 0.3337, 0.001, 0.5365], ["Si", 0.1669, 0.1672, 0.5362], ["Si", 0.3326, 0.4991, 0.5361], ["Si", 0.4989, 0.832, 0.5361], ["Si", 0.4991, 0.3319, 0.5364], ["Si", 0.667, 0.6664, 0.536], ["Si", 0.8331, 0.9995, 0.5358], ["Si", 0.6661, 0.1654, 0.5361], ["Si", 0.8334, 0.5001, 0.5356], ["Si", 0.9998, 0.8335, 0.5355], ["Si", 0.9986, 0.3319, 0.5365], ["C", 0.1667, 0.5, 0.5223], ["C", 0.3333, 0.8333, 0.5223], ["C", 0.1667, 1.0, 0.5223], ["C", 0.3333, 0.3333, 0.5223], ["C", 0.5, 0.6667, 0.5223], ["C", 0.5, 0.1667, 0.5223], ["C", 0.6667, 0.5, 0.5223], ["C", 0.8333, 0.8333, 0.5223], ["C", 0.6667, 1.0, 0.5223], ["C", 0.8333, 0.3333, 0.5223], ["C", 0.0, 0.6667, 0.5223], ["C", 0.0, 0.1667, 0.5223], ["Si", 0.1667, 0.5, 0.4816], ["Si", 0.3333, 0.8333, 0.4816], ["Si", 0.1667, 1.0, 0.4816], ["Si", 0.3333, 0.3333, 0.4816], ["Si", 0.5, 0.6667, 0.4816], ["Si", 0.5, 0.1667, 0.4816], ["Si", 0.6667, 0.5, 0.4816], ["Si", 0.8333, 0.8333, 0.4816], ["Si", 0.6667, 1.0, 0.4816], ["Si", 0.8333, 0.3333, 0.4816], ["Si", 0.0, 0.6667, 0.4816], ["Si", 0.0, 0.1667, 0.4816], ["C", 0.1667, 0.6667, 0.468], ["C", 0.3333, 0.0, 0.468], ["C", 0.1667, 0.1667, 0.468], ["C", 0.3333, 0.5, 0.468], ["C", 0.5, 0.8333, 0.468], ["C", 0.5, 0.3333, 0.468], ["C", 0.6667, 0.6667, 0.468], ["C", 0.8333, 0.0, 0.468], ["C", 0.6667, 0.1667, 0.468], ["C", 0.8333, 0.5, 0.468], ["C", 0.0, 0.8333, 0.468], ["C", 0.0, 0.3333, 0.468], ["Si", 0.1667, 0.6667, 0.4273], ["Si", 0.3333, 0.0, 0.4273], ["Si", 0.1667, 0.1667, 0.4273], ["Si", 0.3333, 0.5, 0.4273], ["Si", 0.5, 0.8333, 0.4273], ["Si", 0.5, 0.3333, 0.4273], ["Si", 0.6667, 0.6667, 0.4273], ["Si", 0.8333, 0.0, 0.4273], ["Si", 0.6667, 0.1667, 0.4273], ["Si", 0.8333, 0.5, 0.4273], ["Si", 0.0, 0.8333, 0.4273], ["Si", 0.0, 0.3333, 0.4273], ["C", 1.0, 0.5, 0.4139], ["C", 0.1667, 0.8333, 0.4139], ["C", 0.0, 0.0, 0.4139], ["C", 0.1667, 0.3333, 0.4139], ["C", 0.3333, 0.6667, 0.4139], ["C", 0.3333, 0.1667, 0.4139], ["C", 0.5, 0.5, 0.4139], ["C", 0.6667, 0.8333, 0.4139], ["C", 0.5, 1.0, 0.4139], ["C", 0.6667, 0.3333, 0.4139], ["C", 0.8333, 0.6667, 0.4139], ["C", 0.8333, 0.1667, 0.4139], ["Si", 1.0, 0.5, 0.3731], ["Si", 0.1667, 0.8333, 0.3731], ["Si", 0.0, 0.0, 0.3731], ["Si", 0.1667, 0.3333, 0.3731], ["Si", 0.3333, 0.6667, 0.3731], ["Si", 0.3333, 0.1667, 0.3731], ["Si", 0.5, 0.5, 0.3731], ["Si", 0.6667, 0.8333, 0.3731], ["Si", 0.5, 1.0, 0.3731], ["Si", 0.6667, 0.3333, 0.3731], ["Si", 0.8333, 0.6667, 0.3731], ["Si", 0.8333, 0.1667, 0.3731], ["C", 0.1667, 0.6667, 0.3596], ["C", 0.3333, 0.0, 0.3596], ["C", 0.1667, 0.1667, 0.3596], ["C", 0.3333, 0.5, 0.3596], ["C", 0.5, 0.8333, 0.3596], ["C", 0.5, 0.3333, 0.3596], ["C", 0.6667, 0.6667, 0.3596], ["C", 0.8333, 0.0, 0.3596], ["C", 0.6667, 0.1667, 0.3596], ["C", 0.8333, 0.5, 0.3596], ["C", 0.0, 0.8333, 0.3596], ["C", 0.0, 0.3333, 0.3596], ["H", 0.1667, 0.6667, 0.3365], ["H", 0.3333, 0.0, 0.3365], ["H", 0.1667, 0.1667, 0.3365], ["H", 0.3333, 0.5, 0.3365], ["H", 0.5, 0.8333, 0.3365], ["H", 0.5, 0.3333, 0.3365], ["H", 0.6667, 0.6667, 0.3365], ["H", 0.8333, 0.0, 0.3365], ["H", 0.6667, 0.1667, 0.3365], ["H", 0.8333, 0.5, 0.3365], ["H", 0.0, 0.8333, 0.3365], ["H", 0.0, 0.3333, 0.3365], ["Si", 0.0017, 0.5028, 0.0004], ["Si", 0.1693, 0.838, 0.999], ["Si", 0.0038, 0.0018, 0.9984], ["Si", 0.1656, 0.337, 0.0001], ["Si", 0.3386, 0.672, 0.0006], ["Si", 0.3344, 0.1713, 0.0006], ["Si", 0.4978, 0.4978, 0.0], ["Si", 0.668, 0.8328, 0.0005], ["Si", 0.5031, 0.0011, 0.0007], ["Si", 0.6637, 0.3346, 0.9988], ["Si", 0.8353, 0.6702, 0.9993], ["Si", 0.8364, 0.171, 0.9996], ["C", 0.1698, 0.6705, 0.0124], ["C", 0.3362, 0.0033, 0.0131], ["C", 0.1664, 0.1699, 0.0132], ["C", 0.3339, 0.5026, 0.0134], ["C", 0.5034, 0.8354, 0.0143], ["C", 0.5005, 0.3352, 0.014], ["C", 0.666, 0.6658, 0.0131], ["C", 0.8355, 0.0019, 0.0119], ["C", 0.6688, 0.1698, 0.0126], ["C", 0.8333, 0.5015, 0.0124], ["C", 0.002, 0.8354, 0.0132], ["C", 0.0003, 0.3357, 0.014], ["Si", 0.1672, 0.6675, 0.0538], ["Si", 0.3337, 0.0005, 0.054], ["Si", 0.1662, 0.1671, 0.0539], ["Si", 0.3334, 0.5003, 0.0542], ["Si", 0.5005, 0.8334, 0.0546], ["Si", 0.5001, 0.3337, 0.0543], ["Si", 0.6663, 0.6662, 0.054], ["Si", 0.8339, 0.0003, 0.0536], ["Si", 0.6671, 0.1675, 0.0538], ["Si", 0.833, 0.5, 0.0536], ["Si", 0.0005, 0.8338, 0.0538], ["Si", 0.9998, 0.3334, 0.0543], ["C", 0.1667, 0.5, 0.0676], ["C", 0.3333, 0.8333, 0.0676], ["C", 0.1667, 1.0, 0.0676], ["C", 0.3333, 0.3333, 0.0676], ["C", 0.5, 0.6667, 0.0676], ["C", 0.5, 0.1667, 0.0676], ["C", 0.6667, 0.5, 0.0676], ["C", 0.8333, 0.8333, 0.0676], ["C", 0.6667, 1.0, 0.0676], ["C", 0.8333, 0.3333, 0.0676], ["C", 0.0, 0.6667, 0.0676], ["C", 0.0, 0.1667, 0.0676], ["Si", 0.1667, 0.5, 0.1084], ["Si", 0.3333, 0.8333, 0.1084], ["Si", 0.1667, 1.0, 0.1084], ["Si", 0.3333, 0.3333, 0.1084], ["Si", 0.5, 0.6667, 0.1084], ["Si", 0.5, 0.1667, 0.1084], ["Si", 0.6667, 0.5, 0.1084], ["Si", 0.8333, 0.8333, 0.1084], ["Si", 0.6667, 1.0, 0.1084], ["Si", 0.8333, 0.3333, 0.1084], ["Si", 0.0, 0.6667, 0.1084], ["Si", 0.0, 0.1667, 0.1084], ["C", 0.1667, 0.6667, 0.122], ["C", 0.3333, 0.0, 0.122], ["C", 0.1667, 0.1667, 0.122], ["C", 0.3333, 0.5, 0.122], ["C", 0.5, 0.8333, 0.122], ["C", 0.5, 0.3333, 0.122], ["C", 0.6667, 0.6667, 0.122], ["C", 0.8333, 0.0, 0.122], ["C", 0.6667, 0.1667, 0.122], ["C", 0.8333, 0.5, 0.122], ["C", 0.0, 0.8333, 0.122], ["C", 0.0, 0.3333, 0.122], ["Si", 0.1667, 0.6667, 0.1626], ["Si", 0.3333, 0.0, 0.1626], ["Si", 0.1667, 0.1667, 0.1626], ["Si", 0.3333, 0.5, 0.1626], ["Si", 0.5, 0.8333, 0.1626], ["Si", 0.5, 0.3333, 0.1626], ["Si", 0.6667, 0.6667, 0.1626], ["Si", 0.8333, 0.0, 0.1626], ["Si", 0.6667, 0.1667, 0.1626], ["Si", 0.8333, 0.5, 0.1626], ["Si", 0.0, 0.8333, 0.1626], ["Si", 0.0, 0.3333, 0.1626], ["C", 1.0, 0.5, 0.1761], ["C", 0.1667, 0.8333, 0.1761], ["C", 0.0, 0.0, 0.1761], ["C", 0.1667, 0.3333, 0.1761], ["C", 0.3333, 0.6667, 0.1761], ["C", 0.3333, 0.1667, 0.1761], ["C", 0.5, 0.5, 0.1761], ["C", 0.6667, 0.8333, 0.1761], ["C", 0.5, 1.0, 0.1761], ["C", 0.6667, 0.3333, 0.1761], ["C", 0.8333, 0.6667, 0.1761], ["C", 0.8333, 0.1667, 0.1761], ["Si", 1.0, 0.5, 0.2168], ["Si", 0.1667, 0.8333, 0.2168], ["Si", 0.0, 0.0, 0.2168], ["Si", 0.1667, 0.3333, 0.2168], ["Si", 0.3333, 0.6667, 0.2168], ["Si", 0.3333, 0.1667, 0.2168], ["Si", 0.5, 0.5, 0.2168], ["Si", 0.6667, 0.8333, 0.2168], ["Si", 0.5, 1.0, 0.2168], ["Si", 0.6667, 0.3333, 0.2168], ["Si", 0.8333, 0.6667, 0.2168], ["Si", 0.8333, 0.1667, 0.2168], ["C", 0.1667, 0.6667, 0.2304], ["C", 0.3333, 0.0, 0.2304], ["C", 0.1667, 0.1667, 0.2304], ["C", 0.3333, 0.5, 0.2304], ["C", 0.5, 0.8333, 0.2304], ["C", 0.5, 0.3333, 0.2304], ["C", 0.6667, 0.6667, 0.2304], ["C", 0.8333, 0.0, 0.2304], ["C", 0.6667, 0.1667, 0.2304], ["C", 0.8333, 0.5, 0.2304], ["C", 0.0, 0.8333, 0.2304], ["C", 0.0, 0.3333, 0.2304], ["H", 0.1667, 0.6667, 0.2534], ["H", 0.3333, 0.0, 0.2534], ["H", 0.1667, 0.1667, 0.2534], ["H", 0.3333, 0.5, 0.2534], ["H", 0.5, 0.8333, 0.2534], ["H", 0.5, 0.3333, 0.2534], ["H", 0.6667, 0.6667, 0.2534], ["H", 0.8333, 0.0, 0.2534], ["H", 0.6667, 0.1667, 0.2534], ["H", 0.8333, 0.5, 0.2534], ["H", 0.0, 0.8333, 0.2534], ["H", 0.0, 0.3333, 0.2534], ["O", 0.0113, 0.8394, 0.7721], ["Nb", 0.3984, 0.2521, 0.8259], ["O", 0.9517, 0.3494, 0.6688], ["O", 0.194, 0.8997, 0.8953], ["O", 0.9589, 0.8666, 0.8404], ["O", 0.4029, 0.4493, 0.7989], ["O", 0.1439, 0.436, 0.9137], ["O", 0.5374, 0.8108, 0.6799], ["O", 0.0189, 0.0027, 0.9633], ["O", 0.4719, 0.1144, 0.8349], ["O", 0.3943, 0.8619, 0.8608], ["Nb", 0.5321, 0.8287, 0.8751], ["O", 0.6965, 0.8696, 0.8497], ["Zr", 0.4654, 0.4986, 0.7578], ["O", 0.4968, 0.9546, 0.9092], ["O", 0.9656, 0.042, 0.7925], ["Nb", 0.0724, 0.9516, 0.8759], ["O", 0.6357, 0.5492, 0.9164], ["O", 0.2748, 0.4626, 0.6801], ["O", 0.8562, 0.7551, 0.7188], ["O", 0.4787, 0.4822, 0.9644], ["O", 0.3432, 0.3645, 0.9101], ["Zr", 0.1579, 0.2952, 0.8835], ["O", 0.5871, 0.7067, 0.7396], ["O", 0.503, 0.9775, 0.6265], ["O", 0.9988, 0.3523, 0.778], ["O", 0.0501, 0.3793, 0.7221], ["Nb", 0.6673, 0.7656, 0.7029], ["O", 0.2974, 0.24, 0.6854], ["O", 0.6558, 0.085, 0.8656], ["Nb", 0.1548, 0.4968, 0.6523], ["O", 0.5138, 0.9846, 0.9656], ["O", 0.7776, 0.0904, 0.8101], ["O", 0.8452, 0.3958, 0.9186], ["O", 0.6005, 0.2691, 0.8922], ["O", 0.1549, 0.3387, 0.6268], ["O", 0.7962, 0.9601, 0.6859], ["O", 0.1426, 0.6494, 0.6705], ["O", 0.0066, 0.4969, 0.9651], ["O", 0.3139, 0.1744, 0.6288], ["Nb", 0.5212, 0.8517, 0.939], ["O", 0.862, 0.6789, 0.6247], ["O", 0.4179, 0.6843, 0.9106], ["O", 0.4358, 0.6529, 0.8497], ["O", 0.1602, 0.8236, 0.6236], ["Nb", 0.2967, 0.5122, 0.8267], ["O", 0.299, 0.5119, 0.7384], ["O", 0.6611, 0.8322, 0.6251], ["O", 0.8292, 0.3577, 0.8487], ["O", 0.0615, 0.8783, 0.6722], ["Nb", 0.1382, 0.5305, 0.7537], ["Zr", 0.8637, 0.1763, 0.6994], ["O", 0.1759, 0.7057, 0.7392], ["Zr", 0.4592, 0.406, 0.6627], ["Nb", 0.202, 0.3185, 0.713], ["O", 0.2648, 0.0987, 0.8577], ["Nb", 0.7494, 0.3831, 0.7479], ["O", 0.6202, 0.4489, 0.7489], ["O", 0.1372, 0.4255, 0.8502], ["O", 0.7777, 0.0847, 0.7402], ["O", 0.8522, 0.1904, 0.9638], ["Zr", 0.1431, 0.0642, 0.7637], ["O", 0.1091, 0.1009, 0.9043], ["O", 0.0042, 0.5137, 0.6248], ["Nb", 0.9668, 0.3475, 0.9382], ["O", 0.6939, 0.3367, 0.6242], ["O", 0.293, 0.1493, 0.7947], ["O", 0.8586, 0.5449, 0.6727], ["O", 0.6879, 0.1336, 0.6743], ["O", 0.9167, 0.2191, 0.9006], ["O", 0.7682, 0.3169, 0.7134], ["O", 0.2993, 0.6317, 0.6255], ["O", 0.5822, 0.3261, 0.675], ["O", 0.6426, 0.33, 0.9639], ["Nb", 0.8852, 0.1572, 0.7729], ["O", 0.1627, 0.9643, 0.729], ["O", 0.4994, 0.4943, 0.6248], ["O", 0.3624, 0.6841, 0.9645], ["O", 0.3791, 0.1306, 0.9175], ["O", 0.3198, 0.3522, 0.8486], ["Zr", 0.7637, 0.741, 0.9303], ["O", 0.3252, 0.2937, 0.7408], ["Nb", 0.7582, 0.3501, 0.6621], ["Zr", 0.1861, 0.0113, 0.939], ["O", 0.9308, 0.5459, 0.7536], ["O", 0.674, 0.868, 0.9114], ["O", 0.5939, 0.3588, 0.8159], ["O", 0.6623, 0.8243, 0.9642], ["O", 0.7995, 0.1233, 0.6261], ["Zr", 0.1328, 0.0815, 0.6576], ["O", 0.9235, 0.8243, 0.9015], ["O", 0.2396, 0.5773, 0.7919], ["O", 0.0526, 0.1685, 0.7457], ["O", 0.832, 0.6808, 0.9645], ["O", 0.0032, 0.1167, 0.8561], ["Zr", 0.4166, 0.0531, 0.8799], ["O", 0.0489, 0.1738, 0.6876], ["O", 0.1798, 0.8557, 0.9639], ["O", 0.5938, 0.589, 0.6855], ["O", 0.0041, 0.0082, 0.6245], ["Nb", 0.0187, 0.7713, 0.7368], ["Zr", 0.3302, 0.5009, 0.9373], ["Nb", 0.8753, 0.9819, 0.8313], ["O", 0.331, 0.1784, 0.9654], ["Nb", 0.7787, 0.2668, 0.8841], ["O", 0.1611, 0.3551, 0.9646], ["Zr", 0.5244, 0.3379, 0.9311], ["Nb", 0.016, 0.7093, 0.6516], ["O", 0.7158, 0.2444, 0.777], ["Zr", 0.6769, 0.2162, 0.8215], ["Nb", 0.6358, 0.9575, 0.6506]]}, "definitions": "The barrier for holes is the channel's valence edge less the insulator's, and that for electrons is the insulator's conduction edge less the channel's. By our own rule, the glass's valence edge passes over one filled level for every 20 anions, which in oxides usually puts it 0.2 to 0.7 eV under the highest, and with nitrogen can put it further. Its conduction edge passes over up to as many empty levels that are spread over fewer than ten atoms.", "run_times": ["r²SCAN and HSE06 on the channel's crystal (8 atoms): 8 s on 16 vCPUs (Intel Xeon).", "melt, quench and vibrations of the glass with PET-MAD, 6 runs (99 atoms): 1,714 to 1,851 s each on 4 vCPUs (AMD EPYC).", "r²SCAN relaxation of the glass in the DFT code, 6 runs (99 atoms): 218 to 491 s each on 16 vCPUs (Intel Xeon).", "levels of the glass in the DFT code, once with HSE06 and twice with dielectric-dependent PBE0, 6 runs (99 atoms): 232 to 501 s each on 16 vCPUs (AMD EPYC, Intel Xeon).", "melt and quench of the insulator on the channel with PET-MAD, 10 runs (279 atoms): 775 to 1,324 s each on 16 vCPUs (AMD EPYC, Intel Xeon).", "r²SCAN relaxation of the stack in the DFT code, 10 runs (375 atoms): 200 to 402 s each on 16 vCPUs (AMD EPYC, Intel Xeon)."]}